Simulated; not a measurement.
{"formula": "YMgPdAu", "space_group": "F-43m", "property": "Bader charges", "method": {"name": "r²SCAN, with Bader's analysis of the density", "program": "our DFT code", "known_error": "In our tests on over 100 crystals, our DFT code's and VASP's mean charges of an element differed by 0.01 e in the median, and by about 0.3 e at most, in perchlorates, where our DFT code's match a calculation with all the electrons."}, "notes": ["A Bader charge is not an oxidation state: in a salt it's usually smaller, and in an alloy it also counts how the atoms share the space.", "Our own script averages the atoms' charges, and gives any maximum of the density on a bond between two like atoms of a non-metal or metalloid to those atoms.", "Electrons between the atoms, as in an electride, count as an atom's unless the density has a maximum there.", "The values leave out spin–orbit coupling."], "values": {"mean_charges_e": {"Y": 1.74, "Mg": 1.54, "Pd": -1.49, "Au": -1.8}, "mean_basin_volumes_Å3": {"Y": 14.5, "Mg": 6.5, "Pd": 27.3, "Au": 30.7}}, "structure": {"cell": {"a": 6.81}, "sites": [["Y", "4a", 0, 0, 0], ["Mg", "4b", 0.5, 0.5, 0.5], ["Pd", "4c", 0.25, 0.25, 0.25], ["Au", "4d", 0.75, 0.75, 0.75]], "relaxed_in": "r²SCAN", "starting_structure": "a calculated one from the Alexandria database"}, "ground_state": {"method": "r²SCAN", "program": "our DFT code", "energy_above_hull_meV_per_atom": 46, "magnetic_order": "none"}, "run_times": {"this_property": ["Our DFT code, r²SCAN single point with Bader charges (4 atoms, 14×14×14 k-mesh): 11 s on 4 vCPUs (AMD EPYC)."]}}